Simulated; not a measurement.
{"series": "The hop of an interstitial Li in crystals with a gap, at the charge +1", "what_changes": "the host", "about": "These values are gathered from the members' own records, and the series may have further members that aren't given here. A pair of members is compared in the methods that have both. The methods disagree on it if two put it in opposite orders, each by more than any stated margin, and it's otherwise too close to tell if one is within that margin. Signs are counted likewise. A percentage is null where the mean size is within the margin. Agreement between methods doesn't show that they're right.", "quantities": [{"quantity": "the migration volume, in Å³", "methods_and_checks": ["Plane-wave PAW DFT, from supercells' stresses, with each method on its own lattice. This kind missed its check against measurements. The main methods missed five measured migration volumes, all small, by 93% of their mean size on average. Only one was in a host with a gap, germanium, where r²SCAN has the right sign but over twice the size. No saddle's anisotropy was checked. A migration volume can depend on the supercell's size, mostly in oxides and Ge. In r²SCAN a larger supercell changed 13 of 77 migration volumes by over 10% and 0.5 Å³, with a median of 19% among those. Ten of them were among the 32 in oxides, and two among the five in Ge."], "members": [{"member": "3C-SiC", "HSE06": 1.5}, {"member": "4H-SiC", "HSE06": 1.5}, {"member": "In0.5Ga0.5As ordered in (001) planes"}, {"member": "SiGe ordered as zinc blende"}, {"member": "anatase TiO2"}, {"member": "bixbyite In2O3"}, {"member": "bixbyite Sc2O3", "HSE06": 0.0}, {"member": "bixbyite Y2O3"}, {"member": "crystalline InGaZnO4 with Ga and Zn ordered"}, {"member": "cuprite Cu2O"}, {"member": "diamond", "r²SCAN": 1.3, "PBEsol": 1.3}, {"member": "fluorite-type CaF2", "r²SCAN": 9.8, "HSE06": 8.0, "PBEsol": 10.1}, {"member": "germanium"}, {"member": "monoclinic HfO2"}, {"member": "monoclinic ZrO2"}, {"member": "orthorhombic Si2N2O"}, {"member": "polar Hf0.5Zr0.5O2 with its cations ordered", "r²SCAN": 0.0}, {"member": "polar orthorhombic HfO2"}, {"member": "quartz-type GeO2"}, {"member": "rhombohedral LaAlO3", "note": "This volume probably depends on the supercell."}, {"member": "rock-salt MgO"}, {"member": "rutile SnO2"}, {"member": "silicon"}, {"member": "wurtzite AlN", "r²SCAN": 1.7, "HSE06": 1.7, "PBEsol": 1.7}, {"member": "wurtzite BeO"}, {"member": "wurtzite GaN", "r²SCAN": 1.5, "HSE06": 1.5}, {"member": "wurtzite ZnO"}, {"member": "zinc-blende AlAs", "r²SCAN": 2.3}, {"member": "zinc-blende BAs"}, {"member": "zinc-blende BN"}, {"member": "zinc-blende CdTe"}, {"member": "zinc-blende GaAs", "HSE06": 2.3, "PBEsol": 2.3}, {"member": "zinc-blende GaP", "r²SCAN": 2.1, "PBEsol": 2.1}, {"member": "zinc-blende GaSb", "r²SCAN": 4.4, "HSE06": 4.4, "PBEsol": 4.5}, {"member": "zinc-blende InP", "r²SCAN": 1.3, "PBEsol": 1.4}, {"member": "zinc-blende ZnS", "r²SCAN": 1.4, "HSE06": 1.3, "PBEsol": 1.5}, {"member": "zinc-blende ZnSe", "r²SCAN": 1.7, "PBEsol": 1.7}, {"member": "zinc-blende ZnTe", "r²SCAN": 5.5, "HSE06": 5.8}, {"member": "zircon-type ZrSiO4"}, {"member": "α-Al2O3"}, {"member": "α-quartz"}, {"member": "β-Ga2O3"}, {"member": "θ-Al2O3"}]}]}